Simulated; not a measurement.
{"formula": "SrCa3Cu2O6", "space_group": "Cm", "property": "infrared spectrum", "method": {"name": "r²SCAN, from the harmonic vibrations at Γ and the Born charges, with those charges from Berry phases, and with the electronic permittivity in HSE06", "program": "dft", "known_error": "In our tests of r²SCAN on 200 measured infrared and Raman lines of 41 crystals, half of the frequencies were within 1.6% and nine in ten within 7%, soft ones worst, but no intensity was compared with a measurement; none of those tests was on a magnet."}, "notes": ["In our tests HSE06's electronic permittivity was 5% below the measured one in MnO, and 7 to 25% below PBEsol+U's in four oxides.", "By symmetry, the optical modes are 22A′ + 11A″, seen in both Raman and infrared spectra.", "Only a few kinds of bond are examined in naming a mode's motion, so it may also stretch others.", "The magnetic order has less symmetry than the atoms, and the modes are averaged over its domains, so any splitting that it causes is left out.", "The lines are at their harmonic, transverse frequencies. Stability away from Γ wasn't calculated. Intensities are areas, averaged over directions and for a mole of the formula as it's written. A relative one has the largest as 100. Brackets give the direction of the field that is absorbed. Only the main shares of the kinetic energy are given.", "The remaining notes are on the crystal's structure and ground state.", "r²SCAN can choose the wrong magnetic order, or give one to a crystal that really has none."], "caution": "Some of these results are doubtful; see the notes after them.", "values": {"infrared_active_lines": 33, "strongest_line_cm-1": 631, "its_intensity_km_per_mol": 983, "total_intensity_km_per_mol": 7018, "highest_polar_longitudinal_frequency_cm-1": 705, "lines": [{"frequency_cm-1": 120, "symmetry": "A′ (⊥ b)", "relative_intensity": 0, "raman_active": true, "kinetic_energy": "Cu 77%"}, {"frequency_cm-1": 133, "symmetry": "A″ (∥ b)", "relative_intensity": 0, "raman_active": true, "kinetic_energy": "Sr 53%, Ca 25%"}, {"frequency_cm-1": 142, "symmetry": "A′ (⊥ b)", "relative_intensity": 11, "raman_active": true, "kinetic_energy": "Sr 39%, O 35%"}, {"frequency_cm-1": 142, "symmetry": "A″ (∥ b)", "relative_intensity": 1, "raman_active": true, "kinetic_energy": "Cu 36%, Ca 27%, Sr 19%"}, {"frequency_cm-1": 150, "symmetry": "A″ (∥ b)", "relative_intensity": 0, "raman_active": true, "kinetic_energy": "Ca 68%, Cu 22%"}, {"frequency_cm-1": 162, "symmetry": "A′ (⊥ b)", "relative_intensity": 22, "raman_active": true, "kinetic_energy": "O 50%, Cu 25%, Ca 22%"}, {"frequency_cm-1": 163, "symmetry": "A′ (⊥ b)", "relative_intensity": 13, "raman_active": true, "kinetic_energy": "Ca 44%, Cu 42%"}, {"frequency_cm-1": 181, "symmetry": "A″ (∥ b)", "relative_intensity": 6, "raman_active": true, "kinetic_energy": "Ca 96%"}, {"frequency_cm-1": 183, "symmetry": "A′ (⊥ b)", "relative_intensity": 0, "raman_active": true, "kinetic_energy": "Sr 39%, Ca 32%, Cu 17%"}, {"frequency_cm-1": 187, "symmetry": "A′ (⊥ b)", "relative_intensity": 2, "raman_active": true, "kinetic_energy": "Cu 46%, Ca 21%, O 19%"}, {"frequency_cm-1": 193, "symmetry": "A″ (∥ b)", "relative_intensity": 54, "raman_active": true, "kinetic_energy": "Ca 53%, Cu 29%"}, {"frequency_cm-1": 213, "symmetry": "A′ (⊥ b)", "relative_intensity": 0, "raman_active": true, "kinetic_energy": "Ca 63%, O 22%"}, {"frequency_cm-1": 229, "symmetry": "A′ (⊥ b)", "relative_intensity": 5, "raman_active": true, "kinetic_energy": "O 71%, Ca 25%"}, {"frequency_cm-1": 247, "symmetry": "A′ (⊥ b)", "relative_intensity": 43, "raman_active": true, "kinetic_energy": "Ca 47%, Cu 34%"}, {"frequency_cm-1": 280, "symmetry": "A′ (⊥ b)", "relative_intensity": 2, "raman_active": true, "kinetic_energy": "Ca 57%, O 20%, Sr 18%"}, {"frequency_cm-1": 286, "symmetry": "A′ (⊥ b)", "relative_intensity": 27, "raman_active": true, "kinetic_energy": "Ca 59%, O 28%"}, {"frequency_cm-1": 290, "symmetry": "A′ (⊥ b)", "relative_intensity": 50, "raman_active": true, "kinetic_energy": "Ca 53%, O 41%"}, {"frequency_cm-1": 305, "symmetry": "A′ (⊥ b)", "relative_intensity": 26, "raman_active": true, "kinetic_energy": "Ca 51%, O 43%"}, {"frequency_cm-1": 311, "symmetry": "A′ (⊥ b)", "relative_intensity": 3, "raman_active": true, "kinetic_energy": "O 77%, Ca 17%"}, {"frequency_cm-1": 313, "symmetry": "A″ (∥ b)", "relative_intensity": 16, "raman_active": true, "kinetic_energy": "O 90%"}, {"frequency_cm-1": 324, "symmetry": "A″ (∥ b)", "relative_intensity": 8, "raman_active": true, "kinetic_energy": "O 93%"}, {"frequency_cm-1": 339, "symmetry": "A″ (∥ b)", "relative_intensity": 86, "raman_active": true, "kinetic_energy": "O 85%"}, {"frequency_cm-1": 361, "symmetry": "A′ (⊥ b)", "relative_intensity": 5, "raman_active": true, "kinetic_energy": "O 75%, Ca 18%"}, {"frequency_cm-1": 361, "symmetry": "A″ (∥ b)", "relative_intensity": 0, "raman_active": true, "kinetic_energy": "O 87%"}, {"frequency_cm-1": 383, "symmetry": "A′ (⊥ b)", "relative_intensity": 9, "raman_active": true, "kinetic_energy": "O 84%"}, {"frequency_cm-1": 393, "symmetry": "A′ (⊥ b)", "relative_intensity": 21, "raman_active": true, "kinetic_energy": "O 89%"}, {"frequency_cm-1": 410, "symmetry": "A′ (⊥ b)", "relative_intensity": 73, "raman_active": true, "kinetic_energy": "O 85%"}, {"frequency_cm-1": 462, "symmetry": "A′ (⊥ b)", "relative_intensity": 34, "raman_active": true, "kinetic_energy": "O 93%", "motion": "stretches Cu–O"}, {"frequency_cm-1": 475, "symmetry": "A′ (⊥ b)", "relative_intensity": 54, "raman_active": true, "kinetic_energy": "O 95%", "motion": "stretches Cu–O"}, {"frequency_cm-1": 510, "symmetry": "A′ (⊥ b)", "relative_intensity": 0, "raman_active": true, "kinetic_energy": "O 92%", "motion": "stretches Cu–O"}, {"frequency_cm-1": 544, "symmetry": "A′ (⊥ b)", "relative_intensity": 33, "raman_active": true, "kinetic_energy": "O 93%", "motion": "stretches Cu–O"}, {"frequency_cm-1": 626, "symmetry": "A″ (∥ b)", "relative_intensity": 7, "raman_active": true, "kinetic_energy": "O 86%", "motion": "stretches Cu–O"}, {"frequency_cm-1": 631, "symmetry": "A″ (∥ b)", "relative_intensity": 100, "raman_active": true, "kinetic_energy": "O 86%", "motion": "stretches Cu–O"}]}, "structure": {"cell": {"a": 12.707, "b": 3.81, "c": 6.638, "beta": 105.09}, "sites": [["Sr", "2a", 0, 0, 0], ["Ca", "2a", -0.0013, 0, 0.4995], ["Ca", "2a", 0.2966, 0, 0.1508], ["Ca", "2a", 0.2977, 0, 0.6468], ["Cu", "2a", 0.6478, 0, 0.8145], ["Cu", "2a", 0.6495, 0, 0.334], ["O", "2a", 0.1521, 0, 0.3342], ["O", "2a", 0.151, 0, 0.816], ["O", "2a", 0.4887, 0, 0.2563], ["O", "2a", 0.4881, 0, 0.7321], ["O", "2a", 0.8043, 0, 0.9033], ["O", "2a", 0.8082, 0, 0.4039]], "relaxed_in": "r²SCAN", "starting_structure": "a calculated one from the Materials Project"}, "ground_state": {"method": "r²SCAN", "program": "dft", "energy_above_hull_meV_per_atom": 11, "magnetic_order": "antiferromagnetic"}, "notes_on_the_results": {"notes": ["The second strongest line, at 339 cm⁻¹, is 86% as strong as the strongest, so a small error could make them change places.", "The Born charges, as means over directions and each element's atoms, are 2.48 for Sr, 2.42 for Ca, 1.46 for Cu and −2.11 for O. A line's dipole needn't follow from the mean Born charges, since their principal values run from 0.15 to 2.43 for Cu and from −3.10 to −1.39 for O.", "The remaining notes are on the crystal's structure and ground state.", "Without a U, the gap in r²SCAN of a compound with moments on an open d shell can be several times too narrow."]}, "run_times": {"this_property": ["r²SCAN finite-difference Γ-point phonons with their ground state (24 atoms, 80 k-points, spin-polarised): 15 min on 16 vCPUs (AMD EPYC).", "r²SCAN single point with Berry-phase polarisation, 73 runs (24 atoms, 180 k-points, spin-polarised): 48 s to 2.9 min each on 16 vCPUs, summing to 2.2 h.", "HSE06 single point (24 atoms, 36 k-points, spin-polarised): 47 s on 16 vCPUs (AMD EPYC).", "HSE06 DFPT permittivity and Born charges with their ground state (24 atoms, 36 k-points, further k-points of its own for the field's response, spin-polarised): 15 min on 32 vCPUs (Intel Xeon).", "Together these used 47 vCPU-hours."]}}